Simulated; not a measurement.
{"formula": "TaNb2Se6", "space_group": "C2/m", "property": "Bader charges", "method": {"name": "r²SCAN+rVV10, with Bader's analysis of the density", "program": "our DFT code", "known_error": "In our tests on over 100 crystals, our DFT code's and VASP's mean charges of an element differed by 0.01 e in the median, and by about 0.3 e at most, in perchlorates, where our DFT code's match a calculation with all the electrons."}, "notes": ["A Bader charge is not an oxidation state: in a salt it's usually smaller, and in an alloy it also counts how the atoms share the space.", "Our own script averages the atoms' charges, and gives any maximum of the density on a bond between two like atoms of a non-metal or metalloid to those atoms.", "Electrons between the atoms, as in an electride, count as an atom's unless the density has a maximum there.", "The values leave out spin–orbit coupling."], "caution": "The crystal's structure or ground state is in some doubt; see the notes after the results.", "structure": {"cell": {"a": 13.887, "b": 3.491, "c": 8.776, "beta": 110.15}, "sites": [["Ta", "2a", 0, 0, 0], ["Nb", "4i", 0.3242, 0, 0.6495], ["Se", "4i", 0.027, 0, 0.3064], ["Se", "4i", 0.3144, 0, 0.3529], ["Se", "4i", 0.3582, 0, 0.9709]], "relaxed_in": "r²SCAN+rVV10", "starting_structure": "a calculated one from the Alexandria database"}, "values": {"mean_charges_e": {"Ta": 1.83, "Nb": 1.52, "Se": -0.81}, "mean_basin_volumes_Å3": {"Ta": 13.2, "Nb": 13.6, "Se": 26.5}}, "ground_state": {"method": "r²SCAN+rVV10", "program": "our DFT code", "energy_above_hull_meV_per_atom": 31, "magnetic_order": "antiferromagnetic", "kind_of_order_is_decided_in_this_method": false}, "notes_on_the_results": {"notes": ["The remaining notes are on the crystal's structure and ground state.", "The magnetic order is undecided, since the lowest states are too close to rank with confidence. Only some starts reach its moments, and DFT often gives such a metal moments that the real one lacks, so this one's may not be real."]}, "run_times": {"this_property": ["Our DFT code, r²SCAN+rVV10 single point with Bader charges (18 atoms, 240 k-points, spin-polarised): 2.2 min on 16 vCPUs (AMD EPYC)."]}}